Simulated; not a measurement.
{"formula": "CdMn7O12", "space_group": "Im-3", "property": "optical response and colour of a metal", "method": {"name": "r²SCAN+U (U = 1.7 eV on Mn)", "program": "dft", "known_error": "In our tests on 21 metals, its reflectance near 633 nm missed the measured one by 4 percentage points in the median, but by 19 to 28 in copper, TiN and AuAl₂, and in an earlier test by 38 in VN."}, "notes": ["The spectrum is that of independent particles, without local fields or spin–orbit coupling. The free electrons' damping isn't calculated, but taken as 0.1 eV. The transitions between bands are smeared by 0.1 eV, and their lifetimes, which would smooth peaks and dips, are left out.", "A reflectance is a flat surface's at normal incidence, and the colour is that of its mirror reflection in daylight. They and ε are means over polarisations. The film is free-standing and has that mean ε, and the sunlight is AM1.5G. The sphere is far smaller than the wavelength, and a value for a range is a mean over photon energy. The dip is the lowest clear local minimum from 390 to 750 nm, and its place is only rough.", "These are the figures of the magnetic order that is given, and can change much with that order. The plasma energy and colour can be far off if the moments are false.", "The lowest plasmon is taken as the first energy at which ε₁ rises through zero with an ε₂ under 2, or under 5 if that zero is sharp.", "The remaining notes are on the crystal's structure and ground state.", "r²SCAN+U can choose the wrong magnetic order, or give one to a crystal that really has none."], "caution": "The crystal's structure or ground state is in some doubt; see the notes after the results.", "structure": {"cell": {"a": 7.386}, "sites": [["Cd", "2a", 0, 0, 0], ["Mn", "6b", 0, 0.5, 0.5], ["Mn", "8c", 0.25, 0.25, 0.25], ["O", "24g", 0, 0.1786, 0.3097]], "relaxed_in": "r²SCAN+U (U = 1.7 eV on Mn)", "starting_structure": "a calculated one from the Materials Project"}, "values": {"unscreened_plasma_energy_of_free_electrons_eV": 2.85, "lowest_plasmon_eV": null, "interband_onset_eV": null, "reflectance_percent": {"450 nm": 14, "550 nm": 16, "633 nm": 15, "650 nm": 15}, "permittivity_at_633_nm": {"ε1": 2.7, "ε2": 2.8}, "dip_in_reflectance": {"wavelength_nm": 460, "reflectance_percent": 14}, "interband_ε2": {"0.5 eV": 7.7, "0.75 eV": 8.8, "1 eV": 7.7, "1.25 eV": 4.5, "1.5 eV": 2.5, "2 eV": 2.6, "3 eV": 2.0, "5 eV": 8.3}, "colour_CIELAB": {"L*": 46, "a*": -3, "b*": 1, "C*": 3}, "sunlight_absorbed_by_an_opaque_piece_percent": 71, "daylight_through_a_10_nm_film_percent": 74, "absorption_of_a_small_sphere_in_water_um2_per_um3": {"400 to 700 nm": 11, "700 to 1350 nm": 18}, "mean_interband_ε2_from_800_to_2500_nm": 6.4}, "ground_state": {"method": "r²SCAN+U", "program": "dft", "energy_above_hull_meV_per_atom": 30, "magnetic_order": "ferromagnetic", "kind_of_order_is_decided_in_this_method": false}, "notes_on_the_results": {"notes": ["The mean ε₁ first rises through zero at 1.47 eV, but with an ε₂ of 2.9 that is too damped to count as a plasmon. With such a loss a zero counts only if its width is under a fifth of its energy, and this one's width is 0.48 eV. The mean ε has no plasmon up to 24 eV.", "Up to 8 eV, the mean ε₂ of the transitions between bands has a local peak of 8.3 at 5.0 eV. It is already over 1 at 0.3 eV, the lowest energy that is looked at, so no onset is given.", "Between 0.5 and 5 eV, a small sphere of it in water absorbs with its most prominent peak at 1.32 eV, where its cross-section for each volume is 29 μm² per μm³ and ε is −1.7 + 4.1i. By 5 eV that cross-section has risen further, to 39. The sphere's plasmon needs ε₁ near −3.5 and a small ε₂.", "The remaining notes are on the crystal's structure and ground state.", "The Mn ions lie on a symmetry axis and, by a rough count from the net moment, may have their d level partly filled, and no run started from a Jahn–Teller distortion that alternates from ion to ion. So r²SCAN+U could have missed a gap that needs such a distortion, or an order of the orbitals or charges.", "The ground state's Fermi level lies about 1.0 eV above a gap of about 0.4 eV, with 3 electrons between them for every 20 atoms.", "The crystal comes out as a metal with its U, which suits insulators: a U favours moments, and an order of charges or orbitals that would open a gap can be missed."]}, "run_times": {"this_property": ["r²SCAN+U single point with independent-particle optics (20 atoms, 8×8×8 k-mesh, 103 empty bands, spin-polarised): 21 min on 16 vCPUs (AMD EPYC)."]}}